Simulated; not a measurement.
{"material": "amorphous Al₂Ti₂O₇ on SiGe₃", "family": "amorphous insulators on silicon, germanium and other cubic channels", "design": {"channel": "SiGe3", "host": "Al", "guest": "Ti", "share": 0.5, "nitrogen": 0}, "what": "one periodic stack of amorphous Al₂Ti₂O₇ and SiGe₃(001), with two interfaces", "formula": "Al24Ti24Ge64O100Si24", "method": "A stack is periodic, with two abrupt interfaces on SiGe₃(001), and has no native oxide, interlayer, hydrogen or fixed charge. The insulator has just enough extra anions to take the electrons of the faces' cut bonds. The channel is an unstrained, ordered cell of eight atoms, and not a random alloy. The insulator was melted and quenched between the faces by the learned potential PET-MAD, with every mass set to 25 u, under restraints that keep the channel whole, its back bonds free of anions, the anions apart and the film unpolarised. Then r²SCAN relaxed it for up to about eight steps at one k-point, with the channel's inner planes held, and lined up the two sides by the potentials at their atoms. The insulator's edges are medians over 6 cells of the glass alone, which PET-MAD quenched and r²SCAN relaxed. They are from PBE0 with 1/ε∞ of exact exchange, in one snapshot of PET-MAD's zero-point and 300 K vibrations. The channel's edges are HSE06's at r²SCAN's lattice, with the valence edge raised as spin–orbit coupling raises r²SCAN's. The code is our DFT code, but for the channel's lattice and spin–orbit shift and the glass's ε∞, which are VASP's.", "check_against_measurements": {"summary": "This method failed its check, against internal photoemission from one group on 12 channels and photoemission from seven groups on silicon. Between channels, a change in the insulator's conduction edge over the channel's valence edge was 0.68 eV off (root mean square), where 0.5 was allowed and predicting no change gives 0.70. A change of insulator was 0.69 eV off for electrons, against 0.64, and 0.87 for holes, against 0.92. Without silica, both were about twice as far off as predicting no change. Against internal photoemission, the conduction edges of insulators other than silica lay 0.5 eV too low on silicon, on average, and 0.5 eV too high on germanium. Barriers for holes were 0.7 eV too high on average, and Al₂O₃'s and HfO₂'s on silicon 0.9 to 2.3 eV too high. Nine of the alloy channels weren't compared, SiGe among them. The channel's gap, which the barrier for electrons subtracts, is unchecked, as are the density, the permittivity and the bonds.", "properties": {}}, "caveats": ["The potential feels no long-range field, and it sets where the ions near the interface end up, and so the interface's dipole. Melting eight pairs again in r²SCAN moved their mean barriers by up to 0.7 eV, and the standard errors leave that out.", "A stack has a gap if r²SCAN gives it over 0.3 eV at its one k-point. The others are averaged in, and the mean is unsound if they are the majority.", "By our own rule, a cell is partly crystallised if its cations' strongest Bragg peak is over half a perfect crystal's. Glassy ones have 0.15 to 0.4 of it, and some lie between.", "The hybrid's gaps of these glasses can miss those of real films by about 2 eV either way. Silica's is 9.9 eV against a measured 8.9 (Afanas'ev and Stesmans, 2000)."], "this_stack": {"electron_barrier_ev": 0.806, "hole_barrier_ev": 3.948, "r2scan_gap_at_one_k_point_ev": 0.548}, "mean_of_all_stacks": {"electron_barrier_ev": 1.042, "hole_barrier_ev": 3.712, "percent_with_a_gap": 100.0}, "partly_crystallised": false, "strongest_bragg_peak_of_the_cations": 0.191, "mean_atom_of_the_channel_faces": {"bonds_to_insulator_anions": 2.125, "bonds_to_insulator_cations": 0.0, "bonds_along_the_face": 0.0, "share_with_under_four_bonds": 0.0}, "largest_force_left_ev_angstrom": 0.094, "quench_ps": 15.0, "structure_from_learned_potential": {"lattice_angstrom": [[11.229, 0.0, 0.0], [0.0, 11.229, 0.0], [0.0, 0.0, 31.124]], "sites_fractional": [["Ge", 0.9738, 0.9823, 0.447], ["Ge", 0.2798, 0.2785, 0.4489], ["Ge", 0.9838, 0.4655, 0.4567], ["Ge", 0.2717, 0.7876, 0.4696], ["Ge", 0.5091, 0.9926, 0.4495], ["Ge", 0.7716, 0.2643, 0.4381], ["Ge", 0.5039, 0.4806, 0.454], ["Ge", 0.7583, 0.7777, 0.4484], ["Ge", 0.3796, 0.1278, 0.4064], ["Ge", 0.3712, 0.6281, 0.4143], ["Ge", 0.8785, 0.1179, 0.3974], ["Ge", 0.8768, 0.622, 0.4107], ["Si", 0.1317, 0.3805, 0.4065], ["Si", 0.1336, 0.8744, 0.4102], ["Si", 0.6269, 0.3814, 0.401], ["Si", 0.6302, 0.8809, 0.3998], ["Si", 0.2491, 0.9993, 0.3634], ["Si", 0.2528, 0.5063, 0.3636], ["Si", 0.7483, 0.0006, 0.3569], ["Si", 0.7536, 0.5051, 0.3611], ["Ge", 0.0089, 0.2548, 0.3605], ["Ge", 0.006, 0.7504, 0.3644], ["Ge", 0.5034, 0.2509, 0.3602], ["Ge", 0.4964, 0.7471, 0.3631], ["Ge", 0.1264, 0.1236, 0.3157], ["Ge", 0.3736, 0.3764, 0.3157], ["Ge", 0.1264, 0.6236, 0.3157], ["Ge", 0.3736, 0.8764, 0.3157], ["Ge", 0.6264, 0.1236, 0.3157], ["Ge", 0.8736, 0.3764, 0.3157], ["Ge", 0.6264, 0.6236, 0.3157], ["Ge", 0.8736, 0.8764, 0.3157], ["Ge", 0.0014, 0.9986, 0.2696], ["Ge", 0.2486, 0.2514, 0.2696], ["Ge", 0.0014, 0.4986, 0.2696], ["Ge", 0.2486, 0.7514, 0.2696], ["Ge", 0.5014, 0.9986, 0.2696], ["Ge", 0.7486, 0.2514, 0.2696], ["Ge", 0.5014, 0.4986, 0.2696], ["Ge", 0.7486, 0.7514, 0.2696], ["Ge", 0.3736, 0.1236, 0.2245], ["Ge", 0.3736, 0.6236, 0.2245], ["Ge", 0.8736, 0.1236, 0.2245], ["Ge", 0.8736, 0.6236, 0.2245], ["Si", 0.1264, 0.3764, 0.2245], ["Si", 0.1264, 0.8764, 0.2245], ["Si", 0.6264, 0.3764, 0.2245], ["Si", 0.6264, 0.8764, 0.2245], ["Si", 0.2486, 0.9986, 0.1804], ["Si", 0.2486, 0.4986, 0.1804], ["Si", 0.7486, 0.9986, 0.1804], ["Si", 0.7486, 0.4986, 0.1804], ["Ge", 0.0014, 0.2514, 0.1804], ["Ge", 0.0014, 0.7514, 0.1804], ["Ge", 0.5014, 0.2514, 0.1804], ["Ge", 0.5014, 0.7514, 0.1804], ["Ge", 0.1264, 0.1236, 0.1353], ["Ge", 0.3736, 0.3764, 0.1353], ["Ge", 0.1264, 0.6236, 0.1353], ["Ge", 0.3736, 0.8764, 0.1353], ["Ge", 0.6264, 0.1236, 0.1353], ["Ge", 0.8736, 0.3764, 0.1353], ["Ge", 0.6264, 0.6236, 0.1353], ["Ge", 0.8736, 0.8764, 0.1353], ["Ge", 0.0056, 0.9961, 0.0888], ["Ge", 0.2522, 0.2512, 0.0903], ["Ge", 0.0062, 0.4947, 0.0863], ["Ge", 0.2518, 0.7464, 0.0868], ["Ge", 0.5035, 0.0019, 0.0897], ["Ge", 0.7533, 0.2492, 0.0857], ["Ge", 0.5015, 0.504, 0.0844], ["Ge", 0.7528, 0.7455, 0.0889], ["Ge", 0.3603, 0.1111, 0.0462], ["Ge", 0.3642, 0.625, 0.0334], ["Ge", 0.8825, 0.1141, 0.0406], ["Ge", 0.8802, 0.6226, 0.0422], ["Si", 0.1402, 0.3736, 0.0412], ["Si", 0.1346, 0.8772, 0.0433], ["Si", 0.6341, 0.38, 0.04], ["Si", 0.635, 0.8806, 0.0467], ["Si", 0.241, 0.9808, 0.9883], ["Si", 0.2655, 0.4624, 0.9852], ["Si", 0.7779, 0.9634, 0.9992], ["Si", 0.7572, 0.5087, 0.9953], ["Ge", 0.0555, 0.2051, 0.0022], ["Ge", 0.9959, 0.7671, 0.9985], ["Ge", 0.4742, 0.2631, 0.0061], ["Ge", 0.4766, 0.806, 0.0005], ["O", 0.5408, 0.7174, 0.7204], ["O", 0.004, 0.4249, 0.8888], ["O", 0.1815, 0.828, 0.6035], ["O", 0.5745, 0.6786, 0.5596], ["Ti", 0.1637, 0.365, 0.7767], ["Al", 0.0599, 0.3698, 0.5585], ["O", 0.7821, 0.5596, 0.5722], ["O", 0.2707, 0.0355, 0.5651], ["O", 0.7278, 0.8354, 0.5895], ["O", 0.4745, 0.8691, 0.5776], ["O", 0.2229, 0.4263, 0.8379], ["Ti", 0.6678, 0.1057, 0.5279], ["O", 0.2545, 0.4737, 0.6439], ["Al", 0.1597, 0.9186, 0.5579], ["O", 0.6654, 0.6044, 0.9721], ["O", 0.645, 0.7414, 0.4884], ["Al", 0.1483, 0.7974, 0.9097], ["O", 0.662, 0.2313, 0.5695], ["O", 0.517, 0.1961, 0.9564], ["Al", 0.1455, 0.4951, 0.8866], ["Ti", 0.6333, 0.8502, 0.7174], ["O", 0.3733, 0.6114, 0.8273], ["O", 0.0598, 0.7316, 0.9493], ["O", 0.5123, 0.7977, 0.9413], ["O", 0.7026, 0.0048, 0.9575], ["O", 0.1982, 0.2956, 0.5746], ["Ti", 0.5994, 0.1101, 0.7556], ["O", 0.1042, 0.8743, 0.8636], ["Al", 0.4481, 0.3459, 0.7256], ["Al", 0.9886, 0.6822, 0.7992], ["Ti", 0.628, 0.687, 0.9246], ["Al", 0.686, 0.6097, 0.5238], ["O", 0.325, 0.9571, 0.6511], ["O", 0.726, 0.1256, 0.6407], ["O", 0.7741, 0.7801, 0.7128], ["Ti", 0.1478, 0.6598, 0.7312], ["O", 0.9726, 0.664, 0.7424], ["O", 0.773, 0.3763, 0.6302], ["Ti", 0.9247, 0.3924, 0.832], ["O", 0.7281, 0.5438, 0.7285], ["Ti", 0.2795, 0.3188, 0.6327], ["Al", 0.487, 0.1462, 0.8574], ["O", 0.8914, 0.9402, 0.6458], ["O", 0.3181, 0.789, 0.8883], ["O", 0.3715, 0.7086, 0.5115], ["O", 0.7703, 0.245, 0.951], ["O", 0.221, 0.9201, 0.9397], ["O", 0.0164, 0.2511, 0.9498], ["O", 0.568, 0.2649, 0.7437], ["Ti", 0.541, 0.6415, 0.8324], ["O", 0.3044, 0.6125, 0.7295], ["O", 0.0967, 0.9859, 0.7811], ["O", 0.3899, 0.3776, 0.4701], ["Al", 0.0113, 0.9336, 0.826], ["Ti", 0.9319, 0.6077, 0.55], ["O", 0.6034, 0.4994, 0.4968], ["Al", 0.2854, 0.1857, 0.5418], ["Ti", 0.4987, 0.7953, 0.5221], ["Al", 0.2251, 0.9142, 0.7618], ["O", 0.7025, 0.6528, 0.8099], ["O", 0.9698, 0.5438, 0.8204], ["O", 0.9518, 0.752, 0.5753], ["Al", 0.477, 0.9281, 0.8134], ["Al", 0.0229, 0.1342, 0.7726], ["Ti", 0.5993, 0.7721, 0.6105], ["O", 0.0245, 0.2894, 0.802], ["Al", 0.8482, 0.645, 0.7106], ["O", 0.4974, 0.0934, 0.6169], ["O", 0.025, 0.496, 0.5921], ["O", 0.1338, 0.6466, 0.6701], ["O", 0.1342, 0.2314, 0.7404], ["O", 0.7533, 0.7469, 0.895], ["Al", 0.8464, 0.0672, 0.6793], ["Ti", 0.3346, 0.0982, 0.6899], ["O", 0.2142, 0.2123, 0.4937], ["O", 0.2868, 0.0415, 0.7373], ["O", 0.8422, 0.6322, 0.5035], ["O", 0.3434, 0.3664, 0.7696], ["O", 0.5818, 0.9225, 0.7677], ["O", 0.7293, 0.1489, 0.7893], ["Ti", 0.8093, 0.2384, 0.6082], ["O", 0.1246, 0.4884, 0.7479], ["Al", 0.7736, 0.5314, 0.6273], ["Al", 0.6009, 0.59, 0.6989], ["O", 0.7876, 0.3998, 0.8031], ["O", 0.4221, 0.332, 0.6094], ["Ti", 0.7873, 0.127, 0.8406], ["O", 0.1736, 0.8473, 0.5088], ["Al", 0.3836, 0.9063, 0.9186], ["O", 0.8619, 0.8845, 0.4695], ["O", 0.1414, 0.7283, 0.7902], ["O", 0.6516, 0.6221, 0.6455], ["Ti", 0.2612, 0.7299, 0.8376], ["Ti", 0.2427, 0.8074, 0.6545], ["Al", 0.3904, 0.9874, 0.5994], ["O", 0.1951, 0.8255, 0.7147], ["O", 0.8538, 0.2649, 0.87], ["O", 0.4356, 0.008, 0.8792], ["O", 0.4412, 0.1844, 0.5388], ["O", 0.9331, 0.1785, 0.6447], ["O", 0.3329, 0.865, 0.8009], ["O", 0.5878, 0.8865, 0.6572], ["O", 0.8953, 0.5792, 0.6609], ["O", 0.8086, 0.05, 0.5534], ["O", 0.3932, 0.942, 0.9798], ["Ti", 0.6572, 0.1494, 0.9355], ["Ti", 0.7461, 0.8098, 0.8417], ["O", 0.7089, 0.027, 0.7093], ["O", 0.9074, 0.8089, 0.8168], ["Ti", 0.3481, 0.5717, 0.6771], ["O", 0.1534, 0.6489, 0.8738], ["O", 0.0315, 0.4773, 0.5133], ["O", 0.8751, 0.3539, 0.4661], ["O", 0.7057, 0.1803, 0.481], ["Al", 0.6006, 0.0478, 0.6606], ["O", 0.3804, 0.3768, 0.9834], ["O", 0.4906, 0.088, 0.8045], ["O", 0.8756, 0.8675, 0.9834], ["O", 0.9993, 0.089, 0.4866], ["O", 0.5586, 0.807, 0.8402], ["O", 0.1939, 0.1702, 0.6541], ["O", 0.3586, 0.2719, 0.688], ["O", 0.6371, 0.1574, 0.876], ["O", 0.1724, 0.1089, 0.9832], ["O", 0.577, 0.982, 0.5038], ["O", 0.4076, 0.8819, 0.4698], ["Al", 0.0473, 0.5233, 0.6481], ["O", 0.5443, 0.4917, 0.7991], ["O", 0.4955, 0.0795, 0.7018], ["O", 0.948, 0.1201, 0.7212], ["O", 0.9396, 0.0753, 0.8211], ["O", 0.5605, 0.5862, 0.8862], ["O", 0.0212, 0.9891, 0.567], ["Al", 0.9534, 0.1075, 0.5384], ["Al", 0.5115, 0.2274, 0.5855], ["Ti", 0.0579, 0.2236, 0.683], ["O", 0.4333, 0.2945, 0.8528], ["Ti", 0.3885, 0.4206, 0.8234], ["O", 0.7537, 0.9637, 0.8515], ["O", 0.4855, 0.4813, 0.6959], ["O", 0.9469, 0.2545, 0.5607], ["O", 0.214, 0.4834, 0.9379], ["Al", 0.6981, 0.5091, 0.7841], ["O", 0.8481, 0.4581, 0.9596], ["Ti", 0.9006, 0.3312, 0.9254], ["O", 0.0572, 0.3759, 0.6688], ["O", 0.3734, 0.7069, 0.6472], ["Ti", 0.8848, 0.8991, 0.5919]]}, "structure_after_r2scan": {"lattice_angstrom": [[11.229, 0.0, 0.0], [0.0, 11.229, 0.0], [0.0, 0.0, 31.124]], "sites_fractional": [["Ge", 0.9692, 0.9773, 0.4473], ["Ge", 0.2742, 0.2763, 0.4502], ["Ge", 0.9797, 0.4598, 0.4571], ["Ge", 0.2652, 0.7773, 0.4656], ["Ge", 0.4999, 0.9841, 0.4488], ["Ge", 0.7676, 0.2611, 0.4386], ["Ge", 0.4983, 0.4737, 0.4537], ["Ge", 0.7545, 0.7734, 0.4485], ["Ge", 0.3754, 0.1262, 0.4078], ["Ge", 0.3696, 0.6232, 0.4147], ["Ge", 0.8752, 0.1154, 0.3986], ["Ge", 0.8739, 0.6184, 0.4117], ["Si", 0.1296, 0.3783, 0.4071], ["Si", 0.1312, 0.8747, 0.4103], ["Si", 0.6235, 0.3774, 0.4017], ["Si", 0.6277, 0.878, 0.4003], ["Si", 0.2474, 0.9982, 0.3629], ["Si", 0.2506, 0.5039, 0.3631], ["Si", 0.7462, 0.999, 0.3569], ["Si", 0.7513, 0.5018, 0.3613], ["Ge", 0.0063, 0.2528, 0.3607], ["Ge", 0.0038, 0.7487, 0.3644], ["Ge", 0.5011, 0.2476, 0.3602], ["Ge", 0.494, 0.7453, 0.3628], ["Ge", 0.1264, 0.1236, 0.3157], ["Ge", 0.3736, 0.3764, 0.3157], ["Ge", 0.1264, 0.6236, 0.3157], ["Ge", 0.3736, 0.8764, 0.3157], ["Ge", 0.6264, 0.1236, 0.3157], ["Ge", 0.8736, 0.3764, 0.3157], ["Ge", 0.6264, 0.6236, 0.3157], ["Ge", 0.8736, 0.8764, 0.3157], ["Ge", 0.0014, 0.9986, 0.2696], ["Ge", 0.2486, 0.2514, 0.2696], ["Ge", 0.0014, 0.4986, 0.2696], ["Ge", 0.2486, 0.7514, 0.2696], ["Ge", 0.5014, 0.9986, 0.2696], ["Ge", 0.7486, 0.2514, 0.2696], ["Ge", 0.5014, 0.4986, 0.2696], ["Ge", 0.7486, 0.7514, 0.2696], ["Ge", 0.3736, 0.1236, 0.2245], ["Ge", 0.3736, 0.6236, 0.2245], ["Ge", 0.8736, 0.1236, 0.2245], ["Ge", 0.8736, 0.6236, 0.2245], ["Si", 0.1264, 0.3764, 0.2245], ["Si", 0.1264, 0.8764, 0.2245], ["Si", 0.6264, 0.3764, 0.2245], ["Si", 0.6264, 0.8764, 0.2245], ["Si", 0.2486, 0.9986, 0.1804], ["Si", 0.2486, 0.4986, 0.1804], ["Si", 0.7486, 0.9986, 0.1804], ["Si", 0.7486, 0.4986, 0.1804], ["Ge", 0.0014, 0.2514, 0.1804], ["Ge", 0.0014, 0.7514, 0.1804], ["Ge", 0.5014, 0.2514, 0.1804], ["Ge", 0.5014, 0.7514, 0.1804], ["Ge", 0.1264, 0.1236, 0.1353], ["Ge", 0.3736, 0.3764, 0.1353], ["Ge", 0.1264, 0.6236, 0.1353], ["Ge", 0.3736, 0.8764, 0.1353], ["Ge", 0.6264, 0.1236, 0.1353], ["Ge", 0.8736, 0.3764, 0.1353], ["Ge", 0.6264, 0.6236, 0.1353], ["Ge", 0.8736, 0.8764, 0.1353], ["Ge", 0.9991, 0.0001, 0.09], ["Ge", 0.2489, 0.2529, 0.0903], ["Ge", 0.0023, 0.499, 0.0878], ["Ge", 0.2485, 0.7473, 0.0875], ["Ge", 0.4997, 0.0035, 0.0898], ["Ge", 0.747, 0.2525, 0.0874], ["Ge", 0.4966, 0.5054, 0.0851], ["Ge", 0.7507, 0.7463, 0.0894], ["Ge", 0.3599, 0.1164, 0.0453], ["Ge", 0.3552, 0.6195, 0.0336], ["Ge", 0.8666, 0.1159, 0.0428], ["Ge", 0.8762, 0.6226, 0.0418], ["Si", 0.131, 0.3772, 0.0431], ["Si", 0.1276, 0.8797, 0.0462], ["Si", 0.6274, 0.3812, 0.0409], ["Si", 0.6275, 0.8771, 0.0475], ["Si", 0.2334, 0.9969, 0.9963], ["Si", 0.2531, 0.4585, 0.9859], ["Si", 0.7668, 0.9641, 0.0012], ["Si", 0.7469, 0.5102, 0.9968], ["Ge", 0.0323, 0.2158, 0.0078], ["Ge", 0.9899, 0.7741, 0.0015], ["Ge", 0.4689, 0.2686, 0.0066], ["Ge", 0.47, 0.7933, 0.0038], ["O", 0.5207, 0.6972, 0.718], ["O", 0.9827, 0.4148, 0.888], ["O", 0.1727, 0.8077, 0.6012], ["O", 0.5678, 0.6645, 0.5597], ["Ti", 0.1425, 0.3497, 0.7776], ["Al", 0.0476, 0.3551, 0.5589], ["O", 0.7725, 0.5452, 0.5723], ["O", 0.2558, 0.018, 0.5637], ["O", 0.7167, 0.8221, 0.5905], ["O", 0.4618, 0.8523, 0.5772], ["O", 0.2019, 0.405, 0.8391], ["Ti", 0.6643, 0.0942, 0.5272], ["O", 0.2397, 0.4548, 0.649], ["Al", 0.1477, 0.8984, 0.5556], ["O", 0.6537, 0.6093, 0.976], ["O", 0.6428, 0.735, 0.4896], ["Al", 0.1368, 0.8395, 0.9167], ["O", 0.646, 0.2138, 0.5701], ["O", 0.5057, 0.1922, 0.958], ["Al", 0.1276, 0.4759, 0.8872], ["Ti", 0.6145, 0.8292, 0.7148], ["O", 0.3497, 0.6046, 0.8338], ["O", 0.0571, 0.7505, 0.9514], ["O", 0.5006, 0.7919, 0.9433], ["O", 0.6921, 0.002, 0.9587], ["O", 0.1833, 0.279, 0.5769], ["Ti", 0.5831, 0.0908, 0.7556], ["O", 0.0866, 0.8693, 0.8651], ["Al", 0.428, 0.3265, 0.7271], ["Al", 0.971, 0.6706, 0.8003], ["Ti", 0.6144, 0.6829, 0.9266], ["Al", 0.6814, 0.6, 0.5234], ["O", 0.3073, 0.9386, 0.6505], ["O", 0.7099, 0.1083, 0.641], ["O", 0.7547, 0.7587, 0.7117], ["Ti", 0.1273, 0.6474, 0.7314], ["O", 0.9549, 0.6526, 0.7433], ["O", 0.7589, 0.3573, 0.6296], ["Ti", 0.9001, 0.3804, 0.8327], ["O", 0.7107, 0.5273, 0.7319], ["Ti", 0.266, 0.3016, 0.6345], ["Al", 0.4704, 0.1312, 0.8588], ["O", 0.8797, 0.9231, 0.6474], ["O", 0.2848, 0.7899, 0.8968], ["O", 0.3701, 0.6933, 0.5099], ["O", 0.7501, 0.2416, 0.9524], ["O", 0.2127, 0.9569, 0.9436], ["O", 0.9964, 0.2577, 0.9542], ["O", 0.5458, 0.245, 0.7465], ["Ti", 0.5151, 0.6312, 0.8361], ["O", 0.2848, 0.5952, 0.7311], ["O", 0.0775, 0.9726, 0.7812], ["O", 0.3848, 0.3734, 0.4719], ["Al", 0.992, 0.9216, 0.826], ["Ti", 0.9243, 0.5929, 0.5511], ["O", 0.5987, 0.4914, 0.4964], ["Al", 0.2672, 0.1721, 0.5418], ["Ti", 0.4898, 0.7831, 0.5203], ["Al", 0.2034, 0.8942, 0.7628], ["O", 0.679, 0.6432, 0.8122], ["O", 0.9362, 0.5319, 0.8183], ["O", 0.9416, 0.7346, 0.5793], ["Al", 0.4592, 0.9065, 0.8084], ["Al", 0.0027, 0.1205, 0.7731], ["Ti", 0.5868, 0.7552, 0.609], ["O", 0.9976, 0.2779, 0.8011], ["Al", 0.831, 0.6248, 0.7119], ["O", 0.4785, 0.0768, 0.617], ["O", 0.0114, 0.4772, 0.594], ["O", 0.1119, 0.6316, 0.6708], ["O", 0.1165, 0.2141, 0.7421], ["O", 0.737, 0.7434, 0.8957], ["Al", 0.8289, 0.0508, 0.6794], ["Ti", 0.3176, 0.0767, 0.6897], ["O", 0.2, 0.2152, 0.4946], ["O", 0.2698, 0.0199, 0.7373], ["O", 0.8377, 0.622, 0.5049], ["O", 0.323, 0.354, 0.7702], ["O", 0.5633, 0.9029, 0.7653], ["O", 0.7153, 0.1323, 0.7875], ["Ti", 0.7955, 0.2194, 0.6074], ["O", 0.1043, 0.4756, 0.7501], ["Al", 0.7592, 0.5127, 0.6268], ["Al", 0.5874, 0.5692, 0.6993], ["O", 0.753, 0.3833, 0.8102], ["O", 0.4097, 0.3149, 0.6123], ["Ti", 0.7679, 0.1169, 0.8401], ["O", 0.1668, 0.823, 0.5076], ["Al", 0.37, 0.9048, 0.9249], ["O", 0.8579, 0.879, 0.4708], ["O", 0.122, 0.7232, 0.7908], ["O", 0.6365, 0.6, 0.6458], ["Ti", 0.2306, 0.7223, 0.8442], ["Ti", 0.2237, 0.7877, 0.6534], ["Al", 0.3741, 0.9689, 0.5986], ["O", 0.1776, 0.8082, 0.7147], ["O", 0.8397, 0.248, 0.8717], ["O", 0.4221, 0.0118, 0.8897], ["O", 0.4209, 0.1741, 0.5394], ["O", 0.9171, 0.1604, 0.6452], ["O", 0.3126, 0.8515, 0.8022], ["O", 0.5703, 0.8703, 0.6563], ["O", 0.8773, 0.5571, 0.6627], ["O", 0.8003, 0.0383, 0.5563], ["O", 0.3746, 0.9168, 0.9859], ["Ti", 0.6408, 0.1425, 0.9349], ["Ti", 0.7253, 0.7987, 0.8418], ["O", 0.6915, 0.0098, 0.7093], ["O", 0.8896, 0.797, 0.8183], ["Ti", 0.3361, 0.5557, 0.6798], ["O", 0.1294, 0.6239, 0.8684], ["O", 0.0238, 0.4663, 0.5149], ["O", 0.8712, 0.349, 0.4672], ["O", 0.707, 0.1752, 0.4827], ["Al", 0.5831, 0.0311, 0.6602], ["O", 0.3698, 0.3752, 0.9825], ["O", 0.4765, 0.0649, 0.8069], ["O", 0.8695, 0.8729, 0.9862], ["O", 0.9966, 0.0764, 0.4894], ["O", 0.5357, 0.7977, 0.8412], ["O", 0.1769, 0.1531, 0.6552], ["O", 0.3409, 0.2512, 0.6897], ["O", 0.6221, 0.1514, 0.8751], ["O", 0.1435, 0.1136, 0.9928], ["O", 0.5697, 0.9783, 0.503], ["O", 0.3995, 0.8747, 0.4714], ["Al", 0.0293, 0.5042, 0.6498], ["O", 0.5198, 0.4841, 0.8021], ["O", 0.479, 0.0611, 0.702], ["O", 0.929, 0.1054, 0.7217], ["O", 0.922, 0.0627, 0.8221], ["O", 0.5451, 0.5794, 0.8896], ["O", 0.0106, 0.9691, 0.5677], ["Al", 0.9451, 0.0911, 0.5403], ["Al", 0.4947, 0.2107, 0.5853], ["Ti", 0.0406, 0.2054, 0.6839], ["O", 0.4157, 0.2799, 0.8518], ["Ti", 0.368, 0.4068, 0.8242], ["O", 0.7315, 0.9539, 0.8502], ["O", 0.4707, 0.4616, 0.6988], ["O", 0.9351, 0.2389, 0.5622], ["O", 0.1958, 0.4749, 0.9388], ["Al", 0.676, 0.4983, 0.7878], ["O", 0.827, 0.4587, 0.958], ["Ti", 0.8791, 0.3253, 0.9268], ["O", 0.0386, 0.3586, 0.6718], ["O", 0.354, 0.6898, 0.6481], ["Ti", 0.8748, 0.8819, 0.5934]]}, "definitions": "The barrier for holes is the channel's valence edge less the insulator's, and that for electrons is the insulator's conduction edge less the channel's. By our own rule, the glass's valence edge passes over one filled level for every 20 anions, which in oxides usually puts it 0.2 to 0.7 eV under the highest, and with nitrogen can put it further. Its conduction edge passes over up to as many empty levels that are spread over fewer than ten atoms.", "run_times": ["r²SCAN and HSE06 on the channel's crystal in our DFT code (8 atoms): 227 s on 16 vCPUs (AMD EPYC).", "melt, quench and vibrations of the glass with PET-MAD, 6 runs (110 atoms): 818 to 1,363 s each on 4 vCPUs (Intel Xeon).", "r²SCAN relaxation of the glass in our DFT code, 6 runs (110 atoms): 114 to 442 s each on 16 vCPUs (AMD EPYC, Intel Xeon).", "levels of the glass in our DFT code, once with HSE06 and twice with dielectric-dependent PBE0, 6 runs (110 atoms): 258 to 387 s each on 16 vCPUs (AMD EPYC, Intel Xeon).", "melt and quench of the insulator on the channel with PET-MAD, 10 runs (236 atoms): 584 to 3,032 s each on 16 vCPUs (AMD EPYC, Intel Xeon).", "r²SCAN relaxation of the stack in our DFT code, 10 runs (236 atoms): 158 to 423 s each on 16 vCPUs (AMD EPYC, Intel Xeon)."]}